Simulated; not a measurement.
{"formula": "Ca5In2Si2", "space_group": "Cmce", "property": "electric field gradients and quadrupole couplings", "method": {"name": "r²SCAN", "program": "dft", "known_error": "In our tests on 74 crystals, 83 quadrupole couplings of various elements lay typically 10% from the measured ones, and within 25% four times in five, though small ones can be far off."}, "notes": ["The gradients are for atoms at rest. Vzz is the tensor's principal value of largest size. A coupling is the size of eQVzz/h, for the isotope's tabulated quadrupole moment Q (Stone, IAEA, INDC(NDS)-0833, 2021). A site's number counts its element's sites in the structure's order.", "Spin–orbit coupling is left out, which can move the gradients at and beside In. In our tests it moved some heavy elements' by next to nothing, and Bi's in Bi₂Se₃ by over half."], "caution": "Some of these results are doubtful; see the notes after them.", "values": {"sites": {"Ca1": {"Vzz_1e21_V_per_m2": 3.15, "asymmetry": 0.07, "isotope": "43Ca", "quadrupole_coupling_size_MHz": 3.11, "highest_NQR_line_MHz": 0.665}, "Ca2": {"Vzz_1e21_V_per_m2": 0.46, "asymmetry": 0.97, "isotope": "43Ca", "quadrupole_coupling_size_MHz": 0.451, "highest_NQR_line_MHz": 0.087}, "In": {"Vzz_1e21_V_per_m2": -17.8, "asymmetry": 0.43, "Vzz_axis": "along a", "isotope": "115In", "quadrupole_coupling_size_MHz": 332, "highest_NQR_line_MHz": 54.4}, "Si": {"Vzz_1e21_V_per_m2": -2.36, "asymmetry": 0.55}}}, "structure": {"cell": {"a": 17.171, "b": 7.694, "c": 7.666}, "sites": [["Ca", "4a", 0, 0, 0], ["Ca", "16g", 0.1225, 0.1825, 0.3192], ["In", "8d", 0.2221, 0, 0], ["Si", "8f", 0, 0.1102, 0.6109]], "relaxed_in": "r²SCAN", "starting_structure": "a calculated one from the Alexandria database"}, "ground_state": {"method": "r²SCAN", "program": "dft", "energy_above_hull_meV_per_atom": 75, "magnetic_order": "none"}, "notes_on_the_results": {"notes": ["By Löwdin's projections, In's p orbital along the axis of Vzz holds 1.01 electrons, and the two across it 0.69 each on average. These counts move charge from anions to cations, so they compare only between sites with like neighbours, and to about 0.03 electron. In our tests such counts followed large changes of a gradient, but not always those of about 10%.", "At Ca1, Ca2 and Si, a coarser mesh of k-points may change the gradient by up to a quarter, or by 0.04 × 10²¹ V/m² where it is small.", "Where the asymmetry is near 1, Vzz's sign and axis say little."]}, "run_times": {"this_property": ["r²SCAN single point with electric field gradients, 2 runs (18 atoms): 12 s (200 k-points) and 25 s (420 k-points) on 16 vCPUs (AMD EPYC).", "r²SCAN single point (18 atoms, 200 k-points): 18 s on 16 vCPUs (AMD EPYC).", "Together these used 15 vCPU-minutes."]}}